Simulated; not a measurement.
{"formula": "Mg2TeS", "space_group": "P3m1", "property": "point defect", "of": {"defect": "S vacancy"}, "method": {"name": "HSE06 supercell at one k-point, with the atoms held where r²SCAN+rVV10 left them after a search in PBEsol, and corrected for its size", "program": "VASP 6.6.1, with our DFT code for the band gap and the permittivities, and pydefect 0.10.1 for the correction", "known_error": "Seven anion vacancies' levels were 0.5 eV from measured ones on average."}, "notes": ["Charges from +2 to −2 were calculated, in a supercell of 48 atoms whose images lie 11.0 Å apart. There, at one mean-value k-point, away from Γ, VASP relaxed 14 defect structures with PBEsol, and then, with r²SCAN+rVV10, the best at each charge that the defect held. A relaxation stops, often at its first step in the second functional, once it is predicted to gain under 4 meV more in the first or 8 meV in the second, and that gain is counted. One that runs out of steps may have up to 50 meV left. The size correction (after Kumagai and Oba) uses a static permittivity of 7.0 to 7.7 by axis.", "Only the nearest neighbours are listed, so longer bonds may be left out.", "The remaining notes are on the crystal's structure and ground state.", "The gap in r²SCAN+rVV10 is typically 20 to 30% too narrow, by our tests.", "With spin–orbit coupling a gap in r²SCAN+rVV10 is usually too narrow, so it needn't be nearer the real one than the gap without."], "caution": "Some of these results are doubtful; see the notes after them.", "values": {"host_band_gap_eV": 2.4, "stable_charges": [2, 0], "further_charges_may_be_stable": true, "transition_levels": [{"charges": "+2/0", "above_valence_band_eV": 1.21, "below_conduction_band_eV": 1.19}]}, "structure": {"cell": {"a": 4.275, "c": 6.96}, "sites": [["Mg", "1a", 0, 0, 0], ["Mg", "1b", "1/3", "2/3", 0.4371], ["Te", "1a", 0, 0, 0.5984], ["S", "1b", "1/3", "2/3", 0.0867]], "relaxed_in": "r²SCAN+rVV10", "starting_structure": "a calculated one from the Open Quantum Materials Database"}, "ground_state": {"method": "r²SCAN+rVV10", "program": "our DFT code", "energy_above_hull_meV_per_atom": 91, "magnetic_order": "none"}, "notes_on_the_results": {"notes": ["VASP then ran HSE06 on four of the defect's structures and on the perfect cell, with the atoms held. Those are the states that were stable in r²SCAN or might become so, and the hybrid hasn't tested any other charge. The valence-band top is the perfect cell's highest level, moved by r²SCAN's step from its k-point to the true top, and the gap of 2.4 eV is HSE06's by our DFT code. These values leave out spin–orbit coupling, which narrows the ground state's gap by 0.27 eV.", "As the Fermi level rises through the gap, the defect's charge goes from +2 to 0. (+2/0) lies 1.21 eV above the valence-band top and 1.19 eV below the conduction-band bottom. It takes more than one electron at once (negative U), and there the charge +1 lies 0.19 eV higher. No negative state was found to be stable in the gap (though the crossing (0/−1) lies only 0.16 eV inside the conduction band).", "Counting from the valence-band top, the study from r²SCAN+rVV10's energies, in the same gap, has (+2/0) at 1.11 eV.", "At a charge of +2, one Mg atom nearby moves 1.7 Å away from the site, and then has 3 Te at 2.65 Å and 1 S at 2.73 Å, while 3 other Mg atoms move 0.8 Å away from the site. At a charge of 0, its 4 nearest Mg (at first 2.44 to 2.54 Å away) move by up to 0.1 Å outwards and 0.6 Å inwards.", "The study in r²SCAN has these doubts, which the hybrid hasn't tested. With the Fermi level at the conduction-band bottom, Te on S's site and a distant vacancy of Te together cost 0.7 eV less, so there this vacancy may turn into such a pair.", "The remaining notes are on the crystal's structure and ground state.", "Another structure of this formula, one from Alexandria in space group I-42d, lies 35 meV per atom below the crystal."]}, "run_times": {"this_property": ["Our DFT code, r²SCAN single point, 2 runs (4 atoms): 9 s (108 k-points) and 10 s (450 k-points) on 4 vCPUs (AMD EPYC).", "Our DFT code, r²SCAN single point with band energies, 2 runs (4 atoms, 108 k-points): 6 s (bands at 3 k-points) and 11 s (bands at 69 k-points) on 4 vCPUs (AMD EPYC).", "Our DFT code, HSE06 single point (4 atoms, 108 k-points): 23 s on 16 vCPUs (Intel Xeon).", "Our DFT code, r²SCAN single point with band energies (4 atoms, 240 k-points, bands at 4 k-points): 4 s on 4 vCPUs (Intel Xeon).", "Our DFT code, r²SCAN DFPT Γ-point phonons, permittivity and Born charges with their ground state (4 atoms, 196 k-points, further k-points of its own for the field's response): 49 s on 4 vCPUs (Intel Xeon).", "pydefect, finite-size charge corrections, 17 runs: 2 to 3 s each on 4 vCPUs, summing to 42 s.", "Its runs, timed or not, include those on the perfect crystal, and the semilocal search for the defect's structures."]}}